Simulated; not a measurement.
{"series": "Capture at the (-3/-4) level of Re on a cation's site, in several hosts", "what_changes": "the host", "about": "These values are gathered from the members' own records, and the series may have further members that aren't given here. A pair of members is compared in the methods that have both. The methods disagree on it if two put it in opposite orders, each by more than any stated margin, and it's otherwise too close to tell if one is within that margin. Signs are counted likewise. A percentage is null where the mean size is within the margin. Agreement between methods doesn't show that they're right.", "quantities": [{"quantity": "the level above the valence band, in eV", "methods_and_checks": ["DFT, in supercells of 120 to 224 sites, with the screened hybrid HSE06, r²SCAN with 1/ε∞ of exact exchange (DD-r²SCAN), the middle-range hybrid HISS and plain r²SCAN. Each has its own band edges and its own curves, along the line between the two charges' minima. A small v is a vacancy. HSE06's levels passed their lab check, missing 55 measured ones, mostly in Si, Ge and GaN, by 0.13 eV on average (10% of the gap), while HISS's and r²SCAN's failed it. HSE06's differences within a host missed by 0.14 eV, nearly their own mean size, its only three in oxides were about 0.4 eV too shallow, and no gate oxide or silicon nitride was checked."], "members": [{"member": "Re_Si in β-Si₃N₄", "note": "-4 is never the stable charge. Its own record has further notes.", "HSE06": 5.34}, {"member": "Re_Al in α-Al₂O₃", "note": "-3 is never the stable charge. Its own record has further notes.", "HSE06": 6.87, "DD-r²SCAN": 8.25, "HISS": 7.66, "r²SCAN": 6.12}]}, {"quantity": "the mean of the two charges' relaxation energies, in eV", "methods_and_checks": ["DFT, in supercells of 120 to 224 sites, with the screened hybrid HSE06, r²SCAN with 1/ε∞ of exact exchange (DD-r²SCAN), the middle-range hybrid HISS and plain r²SCAN. Each has its own band edges and its own curves, along the line between the two charges' minima. A small v is a vacancy. These missed their lab check: 20 in HSE06, mostly in GaN, were too large by 0.17 eV on average (53% of their mean), as an offset and not a factor, though changes within a host were good to 28%."], "members": [{"member": "Re_Si in β-Si₃N₄", "note": "-4 is never the stable charge. Its own record has further notes.", "HSE06": 1.06}, {"member": "Re_Al in α-Al₂O₃", "note": "-3 is never the stable charge. Its own record has further notes.", "HSE06": 1.29, "DD-r²SCAN": 1.36, "HISS": 1.35, "r²SCAN": 1.28}]}, {"quantity": "the classical barrier to capturing an electron, in eV, where the level is in the gap and the curves give one under 2.5", "methods_and_checks": ["DFT, in supercells of 120 to 224 sites, with the screened hybrid HSE06, r²SCAN with 1/ε∞ of exact exchange (DD-r²SCAN), the middle-range hybrid HISS and plain r²SCAN. Each has its own band edges and its own curves, along the line between the two charges' minima. A small v is a vacancy. These missed their lab check: half of 16 in HSE06 were 0.12 to 2.3 eV where the measured activation energy is under 0.09, so a high one doesn't show that the real capture is slow."], "members": [{"member": "Re_Si in β-Si₃N₄", "note": "-4 is never the stable charge. Its own record has further notes."}, {"member": "Re_Al in α-Al₂O₃", "note": "-3 is never the stable charge. Its own record has further notes.", "HSE06": 0.0, "r²SCAN": 0.02}]}]}